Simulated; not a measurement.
{"step": "Si(CH3)3(N(CH3)2)* → Si(CH3)3* + N(CH3)2*", "face": "Mo(110)", "about": "Part of a network of reactions for the thermal atomic layer deposition of Mo on itself. The slab was cut from the crystal at rev-vdW-DF2's lattice (a = 3.149 Å), and is 6.7 Å thick, with its lowest 50% of atoms held. In rev-vdW-DF2's tests of this slab with Cl, CO and an adatom, a finer k-mesh than the energies' moved an energy of adsorption by up to 0.03 eV (1.5%), a wider cell (where the site was the same) by 0.02 eV (0.8%), and more held layers by 0.02 eV (0.9%), where the percentages are of those energies' mean size. ", "method": "Plane-wave PAW DFT in our DFT code. rev-vdW-DF2 made the structures and vibrations, from starts that learned potentials proposed, and r²SCAN+rVV10, optB88-vdW and RPBE are single points on those structures. optB88-vdW is close kin to rev-vdW-DF2, so their agreement shows little, and RPBE has no dispersion, so it binds large fragments too weakly. A star marks what is adsorbed. Each fragment is alone in its cell on a clean face, where a film that grows is crowded and rough. Energies are electronic, with no zero-point energy unless they say so. The slab is Mo64, with its lowest 32 atoms held, in a cell of 1.12 nm² by 25 Å, with a dipole correction. Its k-mesh is 2×2 shifted for structures and 3×3 for energies, which are extrapolated from a Gaussian smearing of 0.2 eV. Each energy had a search for lower electronic states. rev-vdW-DF2's also tested for a magnet, and the other methods have spin only where it found one. Wavenumbers are with the slab held still, so by the reduced mass the stretch of a bond to one of its atoms is too low, by up to about half where that atom is much the lighter. Reactants and products are each at their lowest found, and apart, from runs that aren't among those timed here. For a metal complex that any cycle doses, a whole silane, H2, O2, O3 and N2O, that is only among the forms in which it lands from the gas. Free molecules and solids were relaxed in rev-vdW-DF2 too, in cells and meshes of their own, and each method has one cutoff for them and the slab. Atoms count as bonded within 1.22 times the sum of their covalent radii plus 0.1 Å, and hollows of different stacking aren't told apart.", "search": "The learned potential PET-MAD began 36 scans and 80 guesses with the bonds half made, and refined the lowest. Another learned potential climbed from 32 copies of the lowest tops. DFT tried 2 of the lowest paths, and a lower one may exist. Moves between sites and conformers are taken to be faster than the step. One calculator jumped between all these structures, which is the likely cause of any warning on its trajectory's energy.", "known_errors": ["Against 15 barriers of small molecules on Ru, Rh, Ir and NiAl, derived from measurements (three are those of functionals that match molecular beams, one of them RPBE), the mean absolute error was 0.41 eV (46% of the mean size) in rev-vdW-DF2, 0.50 (55%) in r²SCAN+rVV10, 0.35 (39%) in optB88-vdW and 0.16 (18%) in RPBE. On average rev-vdW-DF2 put the 7 from the gas 0.56 eV (77%) too low, the 5 splittings on the surface 0.29 eV (31%) too low and the 3 recombinations 0.28 eV (22%) too high. In rev-vdW-DF2, 29 differences between them of over 0.2 eV (0.87 on average) were 58% off, and 86% had the right sign. So rev-vdW-DF2 missed our pass mark (0.2 eV and 25%, with differences under 50% off and 85% right in sign). RPBE met it. Trends between faces are barely tested. No measured case had a halogen, a precursor or a large ligand, or was on Mo or a silicide.", "A random 162 steps were searched again on PET-MAD alone, about three times as hard and from another seed. In rev-vdW-DF2 its top was over 0.1 eV lower (about 14% of a typical barrier) in 24, and that much higher in 11. Only 10 of the lower ones were converged saddles that lead to the products, and those were at most 0.5 eV lower.", "As a test of the program alone, VASP made r²SCAN+rVV10 single points on the same structures for 1099 steps of smaller fragments without spin. Its barriers differed from our DFT code's by a mean 0.004 eV (0.6% of their mean size), and by at most 0.03."], "outcome": "On the lowest proposed path DFT couldn't converge this step's saddle, so the barrier is only an estimate, which may be too high or too low. The top is no stationary point: DFT relaxed it with its reacting coordinates held where PET-MAD's path was highest, and with springs on any other bond within the adsorbate that was about to part. ", "reaction_energy_eV": {"rev-vdW-DF2": -1.07, "r²SCAN+rVV10": -1.14, "optB88-vdW": -0.92, "RPBE": -0.91, "range": "0.23 eV, 23% of their mean size (0.22 eV without RPBE)", "signs": "agree"}, "in_rev-vdW-DF2": {"apart": {"Si(CH3)3(N(CH3)2)*": "N to 1 Mo", "N(CH3)2*": "N to 2 Mo", "Si(CH3)3*": "C to 1 Mo (×2); H to 1 Mo (×2); Si to 3 Mo"}, "at_the_top": {"bonds_to_the_slab_Å": {"N5–Mo(s)": [2.11], "Si10–Mo(s)": [2.55, 2.98, 3.0], "C11–Mo(s)": [2.58], "H12–Mo(s)": [2.09], "C19–Mo(s)": [2.69], "H20–Mo(s)": [2.11]}, "own_bonds_Å": {"C1–N5": 1.46, "N5–C6": 1.45, "Si10–C11": 2.04, "C11–H12": 1.15, "Si10–C15": 1.92, "Si10–C19": 1.92}, "bader_charge_e": -0.75, "bader_charges_e": {"C1": 0.31, "N5": -1.1, "C6": 0.29, "Si10": 1.85, "C11": -0.66, "C15": -0.64, "C19": -0.73}, "work_function_eV": {"clean": 4.84, "with_it": 3.81}, "d_band_centre_of_the_bonded_atoms_when_clean_eV": -0.21, "largest_move_of_a_slab_atom_Å": 0.19, "wavenumbers_cm-1": "168i 54 58 65 94 122 160 169 199 203 222 232 244 271 282 299 302 339 357 391 488 502 558 613 632 661 701 741 793 834 892 998 1042 1076 1093 1112 1166 1226 1274 1295 1302 1326 1374 1388 1398 1404 1413 1422 1429 1437 1447 2348 2547 2681 2725 2741 2868 2881 2895 2933 2936 2962 2996 2998 3004 3034"}}, "notes": ["Si(CH3)3(N(CH3)2)* is taken as it lands from the gas, with no full bond from its Si to the slab. A form with one may be much lower, and may be the one in which it lands on another face.", "In RPBE the reactant lies above the free molecule at this structure, so that method's rates here mean little."], "run_times": ["a search for a fragment's poses with the learned potential PET-MAD (86 atoms): 984 s on 16 vCPUs (Intel Xeon).", "a search for a step's saddles with the learned potential PET-MAD (86 atoms): 3,180 s on 16 vCPUs (Intel Xeon).", "rev-vdW-DF2 search for a saddle and its ends in our DFT code, with the learned potential PET-MAD choosing the steps (86 atoms): 4,734 s on 16 vCPUs (AMD EPYC).", "rev-vdW-DF2 relaxation of a slab in our DFT code (64 atoms): 29 s on 16 vCPUs (AMD EPYC).", "rev-vdW-DF2 single point on a slab in our DFT code, with a search for lower electronic states, 3 runs (64 to 86 atoms): 20 to 471 s each on 16 vCPUs (AMD EPYC, Intel Xeon).", "r²SCAN+rVV10 single point on a slab in our DFT code, with a search for lower electronic states, 2 runs (64 to 86 atoms): 158 to 166 s each on 16 vCPUs (AMD EPYC).", "optB88-vdW single point on a slab in our DFT code, with a search for lower electronic states, 2 runs (64 to 86 atoms): 41 to 71 s each on 16 vCPUs (AMD EPYC).", "RPBE single point on a slab in our DFT code, with a search for lower electronic states, 2 runs (64 to 86 atoms): 45 to 47 s each on 16 vCPUs (AMD EPYC).", "searches for saddles and their ends with a learned potential, and not DFT (86 atoms): 28 s on one shared H100.", "rev-vdW-DF2 force constants of an adsorbate by finite differences in our DFT code, 4 runs (86 atoms): 489 to 695 s each on 16 vCPUs (AMD EPYC, Intel Xeon)."]}